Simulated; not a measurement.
{"formula": "NbMnB4", "space_group": "Pbam", "property": "plasma frequency and Fermi velocity", "method": {"name": "r²SCAN", "program": "The DFT code and BoltzTraP2 26.3.1", "known_error": "In our tests on 28 metals, its plasma frequencies missed the measured ones by 13% in the median and were mostly too high, most of all in the magnets Fe and FeSn, at 1.7 and 2.6 times the measured."}, "notes": ["BoltzTraP2 interpolated the bands from 1584 irreducible k-points. The sums over the Fermi surface are at 300 K, without spin–orbit coupling. The plasma frequency is Drude's, unscreened. All electrons are taken to have one mean free path λ, which isn't calculated. Correlations that make electrons heavier are left out.", "These are the figures of the magnetic order that is given, and can change much with that order.", "The remaining notes are on the crystal's structure and ground state.", "r²SCAN can give a metal moments that are too large, or that the real one lacks, and can choose the wrong order."], "caution": "The crystal's structure or ground state is in some doubt; see the notes after the results.", "structure": {"cell": {"a": 5.728, "b": 11.202, "c": 3.175}, "sites": [["Nb", "4g", 0.1356, 0.1534, 0], ["Mn", "4g", 0.1346, 0.4107, 0], ["B", "4h", 0.0224, 0.694, 0.5], ["B", "4h", 0.118, 0.5483, 0.5], ["B", "4h", 0.1298, 0.9669, 0.5], ["B", "4h", 0.205, 0.8115, 0.5]], "relaxed_in": "r²SCAN", "starting_structure": "a calculated one from the Alexandria database"}, "values": {"plasma_frequency_eV": 2.61, "rms_fermi_velocity_1e5_m_per_s": 2.69, "resistivity_times_mean_free_path_1e-16_ohm_m2": 20.8, "lowest_plasma_frequency_eV": 2.31, "highest_plasma_frequency_eV": 2.81, "resistivity_times_mean_free_path_along_best_axis_1e-16_ohm_m2": 18.8, "resistivity_times_mean_free_path_along_worst_axis_1e-16_ohm_m2": 25.3}, "ground_state": {"method": "r²SCAN", "program": "dft", "energy_above_hull_meV_per_atom": 126, "magnetic_order": "antiferromagnetic"}, "notes_on_the_results": {"notes": ["The plasma frequency is 2.81 eV along c, 2.69 along a and 2.31 along b, with a root mean square of 2.61. On their own k-mesh, these sums have 0.31 states per eV and atom at the Fermi level.", "The resistivity times λ is 18.8 × 10⁻¹⁶ Ω m² along c, 19.4 along a and 25.3 along b, with a harmonic mean of 20.8.", "The remaining notes are on the crystal's structure and ground state.", "Against the structure on which the magnetic orders were first compared, the lowest one's relaxation strains the crystal by up to 1.4%."]}, "run_times": {"this_property": ["r²SCAN single point with band energies, 14 runs (48 atoms, 320 k-points, spin-polarised): from 47 s (bands at 42 k-points) to 5.2 min (bands at 308 k-points) on 16 vCPUs, summing to 40 min.", "BoltzTraP2, band interpolation and Boltzmann transport, 5 runs (48 atoms): from 4 s (26 bands, 42 irreducible k-points) to 21 s (30 bands, 1,584 irreducible k-points) on 4 vCPUs (Intel Xeon), summing to 44 s.", "Together these used 11 vCPU-hours."]}}